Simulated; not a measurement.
{"formula": "Sr2YGeSe5", "space_group": "Cmc2_1", "property": "orbital make-up of the electronic states", "method": {"name": "r²SCAN+rVV10, with Löwdin's projections of the states", "program": "our DFT code", "known_error": "In our tests on 61 crystals, our DFT code and VASP agreed within 0.05 eV on a centre and 1 point on a share nine times in ten, but another choice of orbitals often changes a share by 10 to 60% of itself, and typically moves a centre by 0.1 eV, or by 0.3 for an early metal's d and 0.7 for a metal's p."}, "notes": ["Our DFT code projects the states on free atoms' orbitals, made orthogonal by Löwdin's method, and our own script averages over energy, so counts and shares are approximate.", "A shell's centre is the mean energy of the middle 80% of its filled states, over all its element's atoms, and its marks are the means around their 10% and 90% points. Its count includes its share of the bonds, so a formally empty shell has one too.", "Energies are from the Fermi level, and states are counted down to −17 eV. A shell may have gaps between its marks, so its centre is a mean and needn't be a level. Weight in a distant band can pull a mark far out, and the centre too.", "Densities of states are of both spins, and are converged to about 5%, except beside narrow peaks and in dips. Those at the Fermi level are averaged over about 0.1 eV, so beside a steep edge they take in its tail.", "The rest of the states lies in shells that aren't named, such as most elements' outer s, or in no orbital, as between the atoms. Most metals' empty p shells aren't projected on, so their neighbours' counts and shares take in part of that weight.", "The empty d shell of Sr is projected on for the shares, and not for the counts.", "The d shells of Sr and Y are wide enough to take in part of the neighbours' states, so their weight in the filled states and at the Fermi level can be too high.", "These states are calculated without spin–orbit coupling, which would split Se 4p."], "values": {"filled_shells": {"Y 4d": {"electrons_per_atom": 1.8, "centre_eV": null, "lower_mark_eV": null, "upper_mark_eV": -2.5}, "Ge 4s": {"electrons_per_atom": 1.5, "centre_eV": -9.16, "lower_mark_eV": -15.1, "upper_mark_eV": -1.5}, "Ge 4p": {"electrons_per_atom": 2.2, "centre_eV": null, "lower_mark_eV": null, "upper_mark_eV": -2.4}, "Se 4p": {"electrons_per_atom": 4.9, "centre_eV": -3.42, "lower_mark_eV": -5.4, "upper_mark_eV": -2.2}}, "states_at_the_fermi_level_per_eV_per_atom": 0.045, "mean_states_per_eV_per_atom_in_ranges_from_the_fermi_level": {"−1.5 to 0 eV": 0.059, "−0.3 to 0 eV": 0.045, "0 to 0.3 eV": 0.055, "0 to 1.5 eV": 0.15}, "shares_at_the_fermi_level_percent": {"Se 4p": 44, "Ge 4s": 29, "Ge 4p": 10, "Y 4d": 6, "Sr 4d": 4, "the rest": 7}, "states_at_the_fermi_level_per_eV_per_atom_of_its_element": {"Sr 4d": 0.008, "Y 4d": 0.024, "Ge 4s": 0.11, "Ge 4p": 0.041, "Se 4p": 0.035}}, "structure": {"cell": {"a": 4.358, "b": 18.088, "c": 12.403}, "sites": [["Sr", "4a", 0, 0.118, 0], ["Sr", "4a", 0, 0.1225, 0.3576], ["Y", "4a", 0, 0.2065, 0.6585], ["Ge", "4a", 0, 0.4452, 0.2445], ["Se", "4a", 0, 0.042, 0.6565], ["Se", "4a", 0, 0.2959, 0.0101], ["Se", "4a", 0, 0.3157, 0.3169], ["Se", "4a", 0, 0.3577, 0.6773], ["Se", "4a", 0, 0.4984, 0.918]], "relaxed_in": "r²SCAN+rVV10", "starting_structure": "a calculated one from the Alexandria database"}, "ground_state": {"method": "r²SCAN+rVV10", "program": "our DFT code", "energy_above_hull_meV_per_atom": 44, "magnetic_order": "none"}, "notes_on_the_results": {"notes": ["Part of Y 4d lies far down, among the s bands, which pull its lower mark down to −12.6 eV, and can pull its centre too, which comes out at −4.41 eV, so neither is given as a value.", "Part of Ge 4p lies far down, among the s bands, which pull its lower mark down to −14.1 eV, and can pull its centre too, which comes out at −6.37 eV, so neither is given as a value.", "Within 1.5 eV of the Fermi level the density of states, per eV and atom and averaged over about 0.1 eV, is highest (0.52) at the upper end of that range. Within 1.5 eV of the Fermi level it is lowest (0.044) at −0.30 eV."]}, "run_times": {"this_property": ["Our DFT code, r²SCAN+rVV10 single point with density of states, 2 runs (18 atoms, 243 k-points, 1,536-point k-mesh for the density of states): 3.2 to 3.8 min each on 16 vCPUs (AMD EPYC).", "Of these, the runs added for the analysis of the shells (methods run: r²SCAN+rVV10) used 61 vCPU-minutes.", "Of these, the runs added for the analysis of the Fermi level (methods run: r²SCAN+rVV10) used 52 vCPU-minutes.", "A calculation may also rest on runs that weren't added for it."]}}